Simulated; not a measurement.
{"formula": "C38H34Br2P2Pd", "space_group": "P-1", "property": "refractive index and optical absorption", "method": {"name": "r²SCAN+rVV10 by independent particles, moved to HSE06's gap, without excitons, local fields, phonons or spin–orbit coupling", "program": "dft", "known_error": "In our tests on three crystals of molecules or rare-gas atoms the refractive index was 6 to 9% too high, partly because their relaxed cells are denser than the measured ones."}, "notes": ["The onsets rest on HSE06's gap, which is too narrow in such crystals, and leave out excitons, which lower a real edge and so take back much of that error, or reverse it. In our two tests, that gap lay 0.3 and 0.4 eV above the measured edge of absorption.", "Coordinates of k are in the reciprocal axes of the conventional cell.", "The remaining notes are on the crystal's structure and ground state.", "In a crystal of molecules, the gap in r²SCAN+rVV10 was typically 35 to 45% narrower than by G₀W₀ in our tests."], "caution": "Some of these results are doubtful; see the notes after them.", "values": {"refractive_index_at_long_wavelengths": 1.86, "electronic_permittivity": 3.47, "refractive_index_at_589_nm": 1.93, "refractive_index_at_589_nm_by_polarisation": {"at 39° from b": 1.91, "at 29° from c": 1.92, "at 49° from a": 1.95}, "birefringence_at_long_wavelengths": 0.033, "birefringence_at_589_nm": 0.044, "abbe_number": 17, "onset_of_direct_absorption_at_1_per_μm_eV": 3.65, "onset_above_band_gap_eV": 0.25, "onset_of_direct_absorption_at_10_per_μm_eV": 3.68, "direct_absorption_at_589_nm_per_μm": 0, "efficiency_of_an_ideal_solar_cell_0.5_μm_thick_by_direct_absorption_percent": 0.9}, "structure": {"cell": {"a": 9.877, "b": 9.891, "c": 10.226, "alpha": 70.89, "beta": 68.36, "gamma": 60.48}, "sites": [["Pd", "1a", 0, 0, 0], ["C", "2i", -0.0048, 0.3095, 0.417], ["C", "2i", 0.0109, 0.1096, 0.6324], ["C", "2i", 0.055, 0.8035, 0.4834], ["C", "2i", 0.078, 0.597, 0.7074], ["C", "2i", 0.1146, 0.3315, 0.4374], ["C", "2i", 0.1317, 0.1315, 0.651], ["C", "2i", 0.1829, 0.2433, 0.5527], ["C", "2i", 0.3041, 0.1866, 0.8913], ["C", "2i", 0.356, 0.0704, 0.8124], ["C", "2i", 0.3535, 0.8198, 0.7392], ["C", "2i", 0.3745, 0.8006, 0.603], ["C", "2i", 0.3718, 0.9577, 0.2438], ["C", "2i", 0.413, 0.2315, 0.9004], ["C", "2i", 0.4247, 0.4653, 0.354], ["C", "2i", 0.4243, 0.8417, 0.1657], ["C", "2i", 0.4457, 0.6946, 0.8284], ["C", "2i", 0.4443, 0.4468, 0.2179], ["C", "2i", 0.485, 0.6586, 0.5564], ["C", "2i", 0.4806, 1.0003, 0.2563], ["P", "2i", 0.2163, 0.0059, 0.8013], ["H", "2i", 0.0459, 0.4978, 0.7612], ["H", "2i", 0.0306, 0.9766, 0.2906], ["H", "2i", 0.0381, 0.6704, 0.7863], ["H", "2i", 0.1479, 0.8222, 0.4972], ["H", "2i", 0.1538, 0.4199, 0.3627], ["H", "2i", 0.2091, 0.5516, 0.6737], ["H", "2i", 0.1784, 0.2419, 0.9459], ["H", "2i", 0.2756, 0.2627, 0.5659], ["H", "2i", 0.2452, 1.0173, 0.2953], ["H", "2i", 0.3076, 0.898, 0.5314], ["H", "2i", 0.3364, 0.5755, 0.3902], ["H", "2i", 0.3696, 0.3232, 0.9608], ["H", "2i", 0.3384, 0.8096, 0.156], ["H", "2i", 0.3706, 0.5418, 0.1493], ["H", "2i", 0.4326, 0.7094, 0.9334], ["H", "2i", 0.4365, 0.0901, 0.3186], ["H", "2i", 0.5024, 0.6472, 0.4488], ["Br", "2i", 0.1056, 0.7117, 0.045]], "relaxed_in": "r²SCAN+rVV10", "starting_structure": "a measured one from the Crystallography Open Database"}, "ground_state": {"method": "r²SCAN+rVV10", "program": "dft", "energy_above_hull_meV_per_atom": 151, "magnetic_order": "none"}, "notes_on_the_results": {"notes": ["Every transition is moved up by 0.97 eV, which makes the least direct gap 3.42 eV, as in HSE06. The band gap in HSE06 is 3.40 eV, and without phonons nothing is absorbed between the two.", "The transition across r²SCAN+rVV10's least direct gap, at the zone-boundary point k = (0, 0.5, 0), is forbidden or nearly so: its Kane energy 2|p|²/m is under 0.01 eV. The first transition at that point whose mean Kane energy is 1 eV or more lies 1.79 eV higher.", "Some polarisation reaches 1 per μm at 3.46 eV, and at 4.39 eV all of them do, a spread of 0.93 eV. The first polarisation lies at 34° from c and the last at 19° from c, 39° apart. In between, the strongest absorption falls back to 0.00 per μm, at 4.13 eV.", "Up to 10 eV, the mean ε₂, smoothed by 0.1 eV, has peaks of 2.0 at 3.7 eV, 0.57 at 4.4 eV, 4.3 at 5.3 eV and 7.2 at 5.9 eV.", "Spin–orbit coupling, which is left out, narrows the band gap by 0.09 eV, and may move the onsets by as much."]}, "run_times": {"this_property": ["HSE06 single point with band energies (77 atoms, 12 k-points, bands at 6 k-points): 32 s on 32 vCPUs (AMD EPYC).", "r²SCAN+rVV10 single point with independent-particle optics (77 atoms, 3×3×3 k-mesh, 308 bands, k·p interpolation between the k-points): 1.9 min on 16 vCPUs (Intel Xeon).", "r²SCAN+rVV10 single point with independent-particle optics (77 atoms, 3×3×3 k-mesh, 1 k-point for the optics, 105 empty bands): 49 s on 16 vCPUs (Intel Xeon).", "Together these used 61 vCPU-minutes."]}}